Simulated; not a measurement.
{"formula": "BaNpTiO6", "space_group": "P-31c", "property": "refractive index and optical absorption", "method": {"name": "r²SCAN by independent particles, moved to HSE06's gap, without excitons, local fields, phonons or spin–orbit coupling", "program": "dft", "known_error": "We have no test on magnets, and in our tests on 54 other crystals with direct gaps over 1.2 eV, it missed the refractive index measured below the gap by 3% on average."}, "notes": ["In a magnet one shift for all transitions is crude, and those within an ion's own shell, which colour many such crystals, are missing. With Np, spin–orbit coupling could lower the edge by anything from almost nothing to about 1.2 eV, and no value from this spectrum is corrected for that. If p, d or f levels of Np form a band edge, spin–orbit coupling mixes them, which can brighten a weak or forbidden transition, though not one that parity forbids, and can shrink the spread between polarisations. r²SCAN misplaces the f levels of Np, so the transitions from or to them are unreliable.", "Spin–orbit coupling, which is left out, splits a partly filled f shell, and may change the gap and this spectrum markedly.", "The onsets share the error of HSE06's gap. We have no test on such magnets, and in our tests on four magnetic dioxides of actinides HSE06 missed the measured gap by 0.3 eV on average.", "The remaining notes are on the crystal's structure and ground state.", "A partly filled 5f shell has several states in r²SCAN, and a calculation can end in one that is up to 0.1 eV per atom above the lowest, with another gap and another ranking of the magnetic orders.", "The ground state's moments on neptunium are the spins alone, without the orbital moments that spin–orbit coupling brings. The real moments on neptunium, and their order, may be quite different, or they may vanish.", "r²SCAN puts the filled 5f levels of neptunium too high and the empty ones too low, so the real gap may be much wider than r²SCAN's, as it was by 1.5 to 2 eV in our tests of three dioxides.", "With spin–orbit coupling a gap in r²SCAN is usually too narrow, so it needn't be nearer the real one than the gap without.", "r²SCAN can choose the wrong magnetic order, or give one to a crystal that really has none."], "caution": "The crystal's structure or ground state is in some doubt; see the notes after the results.", "structure": {"cell": {"a": 5.432, "c": 11.334}, "sites": [["Ba", "2b", 0, 0, 0], ["Np", "2c", "1/3", "2/3", 0.25], ["Ti", "2d", "2/3", "1/3", 0.25], ["O", "12i", 0.0119, 0.3878, 0.6538]], "relaxed_in": "r²SCAN", "starting_structure": "a calculated one from the Alexandria database"}, "values": {"refractive_index_at_long_wavelengths": 2.02, "electronic_permittivity": 4.09, "refractive_index_at_589_nm": 2.08, "refractive_index_at_589_nm_by_polarisation": {"across c": 2.15, "along c": 1.94}, "birefringence_at_long_wavelengths": 0.182, "birefringence_at_589_nm": 0.207, "abbe_number": 25, "onset_of_direct_absorption_at_1_per_μm_eV": 3.81, "onset_above_band_gap_eV": 0.3, "onset_of_direct_absorption_at_10_per_μm_eV": 4.77, "direct_absorption_at_589_nm_per_μm": 0, "efficiency_of_an_ideal_solar_cell_0.5_μm_thick_by_direct_absorption_percent": 0.2}, "ground_state": {"method": "r²SCAN", "program": "dft", "energy_above_hull_meV_per_atom": 44, "magnetic_order": "ferromagnetic", "kind_of_order_is_decided_in_this_method": false}, "notes_on_the_results": {"notes": ["Every transition is moved up by 1.75 eV, which makes the least direct gap 3.66 eV, as in HSE06. The band gap in HSE06 is 3.51 eV, and without phonons nothing is absorbed between the two.", "The transition across r²SCAN's least direct gap, at M, is forbidden or nearly so: its Kane energy 2|p|²/m is under 0.01 eV. The first transition at that point whose mean Kane energy is 1 eV or more lies 1.98 eV higher.", "Some polarisation reaches 1 per μm at 3.79 eV, and each has done so by 4.30 eV. But they don't all reach it at once until 4.69 eV. By axis, it is first reached at 4.29 eV across c and 3.79 eV along c.", "Up to 11 eV, the mean ε₂, smoothed by 0.1 eV, has peaks of 5.3 at 6.4 eV, 4.5 at 9.1 eV and 4.7 at 9.7 eV.", "The remaining notes are on the crystal's structure and ground state.", "The magnetic order is undecided, since the lowest states are too close to rank with confidence.", "The gap depends on the order: in r²SCAN and on the same k-points, another state, with opposed spins and no net moment, has a gap that is 0.07 eV wider."]}, "run_times": {"this_property": ["HSE06 single point, 2 runs (18 atoms, 32 k-points, spin-polarised): 93 s to 1.9 min each on 16 vCPUs (Intel Xeon).", "PBEsol+U single point, 2 runs (18 atoms, 12 k-points, spin-polarised): 11 to 14 s each on 4 vCPUs (Intel Xeon).", "PBEsol+U search for the lowest filling of the orbitals (18 atoms, 12 k-points, spin-polarised, light settings): 1.7 min on 4 vCPUs (Intel Xeon).", "r²SCAN single point with independent-particle optics, 2 runs (18 atoms, 192 k-points, spin-polarised): 20 s (1 k-point for the optics, 71 empty bands) and 4.9 min (104 empty bands, k·p interpolation between the k-points) on 16 vCPUs (AMD EPYC).", "Together these used 2.4 vCPU-hours."]}}